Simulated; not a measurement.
{"formula": "TlBaZnBr5", "space_group": "C2/c", "property": "Bader charges", "method": {"name": "r²SCAN+rVV10, with Bader's analysis of the density", "program": "our DFT code", "known_error": "In our tests on over 100 crystals, our DFT code's and VASP's mean charges of an element differed by 0.01 e in the median, and by about 0.3 e at most, in perchlorates, where our DFT code's match a calculation with all the electrons."}, "notes": ["Sites are numbered by element in the order of the structure's list, and are given only where an element's atoms differ by 0.05 e or more.", "A Bader charge is not an oxidation state: in a salt it's usually smaller, and in an alloy it also counts how the atoms share the space.", "Our own script averages the atoms' charges, and gives any maximum of the density on a bond between two like atoms of a non-metal or metalloid to those atoms.", "The values leave out spin–orbit coupling.", "The remaining notes are on the crystal's structure and ground state.", "Without spin–orbit coupling, the gap in r²SCAN+rVV10 of a halide of Tl or Pb is typically about 10% too narrow.", "With spin–orbit coupling a gap in r²SCAN+rVV10 is usually too narrow, so it needn't be nearer the real one than the gap without."], "structure": {"cell": {"a": 9.485, "b": 13.018, "c": 10.417, "beta": 110.75}, "sites": [["Tl", "4e", 0, 0.367, 0.25], ["Ba", "4a", 0, 0, 0], ["Zn", "4e", 0, 0.6836, 0.25], ["Br", "4e", 0, 0.1253, 0.25], ["Br", "8f", 0.1458, 0.2089, 0.6553], ["Br", "8f", 0.1536, 0.4214, 0.9407]], "relaxed_in": "r²SCAN+rVV10", "starting_structure": "a calculated one from the Alexandria database"}, "values": {"mean_charges_e": {"Tl": 0.73, "Ba": 1.57, "Zn": 1.04, "Br": -0.67}, "charges_of_unlike_sites_e": {"Br1": -0.75, "Br2": -0.65, "Br3": -0.65}, "mean_basin_volumes_Å3": {"Tl": 35.4, "Ba": 28.6, "Zn": 13.9, "Br": 43.0}}, "ground_state": {"method": "r²SCAN+rVV10", "program": "our DFT code", "energy_above_hull_meV_per_atom": 99, "magnetic_order": "none"}, "notes_on_the_results": {"notes": ["The basins leave out 3% of the cell, where the density is under 0.001 electrons per bohr³."]}, "run_times": {"this_property": ["Our DFT code, r²SCAN+rVV10 single point with Bader charges (16 atoms, 84 k-points): 26 s on 16 vCPUs (Intel Xeon)."]}}